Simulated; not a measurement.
{"series": "on α-cristobalite SiO₂(101) with 4.9 single silanols per nm²: first SiH₂Me₂ binds at O–H and loses H as H₂; and in this step O₃ enters the grafted atom's bond to L", "what_changes": "which ligand L reacts", "about": "These values are gathered from the members' own records, and the series may have further members that aren't given here. A pair of members is compared in the methods that have both. The methods disagree on it if two put it in opposite orders, each by more than any stated margin, and it's otherwise too close to tell if one is within that margin. Signs are counted likewise. A percentage is null where the mean size is within the margin. Agreement between methods doesn't show that they're right.", "quantities": [{"quantity": "the barrier from the lowest earlier minimum on the surface to the saddle, in eV", "methods_and_checks": ["Plane-wave PAW DFT on slabs in the DFT code, with no zero-point terms. A learned potential proposed the structures, r²SCAN+rVV10 converged them, and any other method is a single point on those. This sort of step hasn't been checked against measurements. Where 17 of our saddles' energies from the gas were set against experiments, mostly for small molecules on silicon and metals, r²SCAN+rVV10 was off by 0.38 eV on average (70% of their mean size), and too low in 16. On the same structures the error was 0.30 eV (55%) in rev-vdW-DF2, 0.28 eV (51%) in RPBE. RPBE has no dispersion term, so can put a state that dispersion binds, as it does a large adsorbed molecule, far too high. The methods' agreement is therefore also counted without it. A value “on a cluster” is a hybrid's on the slab, corrected to the named method on a cluster that is cut from it, and so isn't independent of that hybrid's."], "members": [{"member": "H", "note": "Its own record lists a doubt.", "r²SCAN+rVV10": 0.06, "HSE06-D3(BJ)": 0.2, "rev-vdW-DF2": -0.01, "RPBE": 0.05, "ωB97M-V": 0.46}, {"member": "Me", "note": "Its own record lists a doubt.", "r²SCAN+rVV10": 0.83, "HSE06-D3(BJ)": 1.13, "rev-vdW-DF2": 0.86, "RPBE": 1.0, "ωB97M-V": 1.27}], "agreement": {"margin": 0.03, "all methods but RPBE": {"on_each_member's_sign": {"agree": 1, "disagree": 0, "too_close_to_tell": 1}, "on_each_pair's_order": {"agree": 1, "disagree": 0}}, "all methods": {"on_each_member's_sign": {"agree": 1, "disagree": 0, "too_close_to_tell": 1}, "on_each_pair's_order": {"agree": 1, "disagree": 0}}, "HSE06-D3(BJ) against r²SCAN+rVV10": {"on_each_member's_sign": {"agree": 2, "disagree": 0}, "on_each_pair's_order": {"agree": 1, "disagree": 0}, "mean_difference": 0.22, "mean_absolute_difference_as_percent_of_the_mean_size": 49.4, "mean_absolute_difference_in_changes_between_members_as_percent_of_their_mean_size": 20.8}, "rev-vdW-DF2 against r²SCAN+rVV10": {"on_each_member's_sign": {"agree": 1, "disagree": 0, "too_close_to_tell": 1}, "on_each_pair's_order": {"agree": 1, "disagree": 0}, "mean_difference": -0.02, "mean_absolute_difference_as_percent_of_the_mean_size": 11.2, "mean_absolute_difference_in_changes_between_members_as_percent_of_their_mean_size": 13.0}, "ωB97M-V against r²SCAN+rVV10": {"on_each_member's_sign": {"agree": 2, "disagree": 0}, "on_each_pair's_order": {"agree": 1, "disagree": 0}, "mean_difference": 0.42, "mean_absolute_difference_as_percent_of_the_mean_size": 94.4, "mean_absolute_difference_in_changes_between_members_as_percent_of_their_mean_size": 5.2}, "RPBE against r²SCAN+rVV10": {"on_each_member's_sign": {"agree": 2, "disagree": 0}, "on_each_pair's_order": {"agree": 1, "disagree": 0}, "mean_difference": 0.08, "mean_absolute_difference_as_percent_of_the_mean_size": 20.2, "mean_absolute_difference_in_changes_between_members_as_percent_of_their_mean_size": 23.4}}}, {"quantity": "the largest rise on the whole way from the reactants to the products, any desorption included, in eV", "methods_and_checks": ["Plane-wave PAW DFT on slabs in the DFT code, with no zero-point terms. A learned potential proposed the structures, r²SCAN+rVV10 converged them, and any other method is a single point on those. This sort of step hasn't been checked against measurements. Where 17 of our saddles' energies from the gas were set against experiments, mostly for small molecules on silicon and metals, r²SCAN+rVV10 was off by 0.38 eV on average (70% of their mean size), and too low in 16. On the same structures the error was 0.30 eV (55%) in rev-vdW-DF2, 0.28 eV (51%) in RPBE. RPBE has no dispersion term, so can put a state that dispersion binds, as it does a large adsorbed molecule, far too high. The methods' agreement is therefore also counted without it. A value “on a cluster” is a hybrid's on the slab, corrected to the named method on a cluster that is cut from it, and so isn't independent of that hybrid's."], "members": [{"member": "H", "note": "Its own record lists a doubt.", "r²SCAN+rVV10": 0.06, "HSE06-D3(BJ)": 0.2, "rev-vdW-DF2": 0.0, "RPBE": 0.09, "ωB97M-V": 0.46}, {"member": "Me", "note": "Its own record lists a doubt.", "r²SCAN+rVV10": 0.83, "HSE06-D3(BJ)": 1.13, "rev-vdW-DF2": 0.86, "RPBE": 1.09, "ωB97M-V": 1.27}], "agreement": {"margin": 0.03, "all methods but RPBE": {"on_each_member's_sign": {"agree": 1, "disagree": 0, "too_close_to_tell": 1}, "on_each_pair's_order": {"agree": 1, "disagree": 0}}, "all methods": {"on_each_member's_sign": {"agree": 1, "disagree": 0, "too_close_to_tell": 1}, "on_each_pair's_order": {"agree": 1, "disagree": 0}}, "HSE06-D3(BJ) against r²SCAN+rVV10": {"on_each_member's_sign": {"agree": 2, "disagree": 0}, "on_each_pair's_order": {"agree": 1, "disagree": 0}, "mean_difference": 0.22, "mean_absolute_difference_as_percent_of_the_mean_size": 49.4, "mean_absolute_difference_in_changes_between_members_as_percent_of_their_mean_size": 20.8}, "rev-vdW-DF2 against r²SCAN+rVV10": {"on_each_member's_sign": {"agree": 1, "disagree": 0, "too_close_to_tell": 1}, "on_each_pair's_order": {"agree": 1, "disagree": 0}, "mean_difference": -0.015, "mean_absolute_difference_as_percent_of_the_mean_size": 10.1, "mean_absolute_difference_in_changes_between_members_as_percent_of_their_mean_size": 11.7}, "ωB97M-V against r²SCAN+rVV10": {"on_each_member's_sign": {"agree": 2, "disagree": 0}, "on_each_pair's_order": {"agree": 1, "disagree": 0}, "mean_difference": 0.42, "mean_absolute_difference_as_percent_of_the_mean_size": 94.4, "mean_absolute_difference_in_changes_between_members_as_percent_of_their_mean_size": 5.2}, "RPBE against r²SCAN+rVV10": {"on_each_member's_sign": {"agree": 2, "disagree": 0}, "on_each_pair's_order": {"agree": 1, "disagree": 0}, "mean_difference": 0.145, "mean_absolute_difference_as_percent_of_the_mean_size": 32.6, "mean_absolute_difference_in_changes_between_members_as_percent_of_their_mean_size": 29.9}}}, {"quantity": "the saddle's energy from the gas, in eV", "methods_and_checks": ["Plane-wave PAW DFT on slabs in the DFT code, with no zero-point terms. A learned potential proposed the structures, r²SCAN+rVV10 converged them, and any other method is a single point on those. This sort of step hasn't been checked against measurements. Where 17 of our saddles' energies from the gas were set against experiments, mostly for small molecules on silicon and metals, r²SCAN+rVV10 was off by 0.38 eV on average (70% of their mean size), and too low in 16. On the same structures the error was 0.30 eV (55%) in rev-vdW-DF2, 0.28 eV (51%) in RPBE. RPBE has no dispersion term, so can put a state that dispersion binds, as it does a large adsorbed molecule, far too high. The methods' agreement is therefore also counted without it. A value “on a cluster” is a hybrid's on the slab, corrected to the named method on a cluster that is cut from it, and so isn't independent of that hybrid's."], "members": [{"member": "H", "note": "Its own record lists a doubt.", "r²SCAN+rVV10": -0.31, "HSE06-D3(BJ)": -0.07, "rev-vdW-DF2": -0.31, "RPBE": 0.08, "ωB97M-V": 0.14}, {"member": "Me", "note": "Its own record lists a doubt.", "r²SCAN+rVV10": 0.46, "HSE06-D3(BJ)": 0.86, "rev-vdW-DF2": 0.56, "RPBE": 1.09, "ωB97M-V": 0.94}], "agreement": {"margin": 0.03, "all methods but RPBE": {"on_each_member's_sign": {"agree": 1, "disagree": 1}, "on_each_pair's_order": {"agree": 1, "disagree": 0}}, "all methods": {"on_each_member's_sign": {"agree": 1, "disagree": 1}, "on_each_pair's_order": {"agree": 1, "disagree": 0}}, "HSE06-D3(BJ) against r²SCAN+rVV10": {"on_each_member's_sign": {"agree": 2, "disagree": 0}, "on_each_pair's_order": {"agree": 1, "disagree": 0}, "mean_difference": 0.32, "mean_absolute_difference_as_percent_of_the_mean_size": 83.1, "mean_absolute_difference_in_changes_between_members_as_percent_of_their_mean_size": 20.8}, "rev-vdW-DF2 against r²SCAN+rVV10": {"on_each_member's_sign": {"agree": 2, "disagree": 0}, "on_each_pair's_order": {"agree": 1, "disagree": 0}, "mean_difference": 0.05, "mean_absolute_difference_as_percent_of_the_mean_size": 13.0, "mean_absolute_difference_in_changes_between_members_as_percent_of_their_mean_size": 13.0}, "ωB97M-V against r²SCAN+rVV10": {"on_each_member's_sign": {"agree": 1, "disagree": 1}, "on_each_pair's_order": {"agree": 1, "disagree": 0}, "mean_difference": 0.465, "mean_absolute_difference_as_percent_of_the_mean_size": 120.8, "mean_absolute_difference_in_changes_between_members_as_percent_of_their_mean_size": 3.9}, "RPBE against r²SCAN+rVV10": {"on_each_member's_sign": {"agree": 1, "disagree": 1}, "on_each_pair's_order": {"agree": 1, "disagree": 0}, "mean_difference": 0.51, "mean_absolute_difference_as_percent_of_the_mean_size": 132.5, "mean_absolute_difference_in_changes_between_members_as_percent_of_their_mean_size": 31.2}}}, {"quantity": "the adsorption energy, in eV", "methods_and_checks": ["Plane-wave PAW DFT on slabs in the DFT code, with no zero-point terms. A learned potential proposed the structures, r²SCAN+rVV10 converged them, and any other method is a single point on those. This sort of step hasn't been checked against measurements. Where 17 of our saddles' energies from the gas were set against experiments, mostly for small molecules on silicon and metals, r²SCAN+rVV10 was off by 0.38 eV on average (70% of their mean size), and too low in 16. On the same structures the error was 0.30 eV (55%) in rev-vdW-DF2, 0.28 eV (51%) in RPBE. RPBE has no dispersion term, so can put a state that dispersion binds, as it does a large adsorbed molecule, far too high. The methods' agreement is therefore also counted without it. A value “on a cluster” is a hybrid's on the slab, corrected to the named method on a cluster that is cut from it, and so isn't independent of that hybrid's."], "members": [{"member": "H", "note": "Its own record lists a doubt.", "r²SCAN+rVV10": -0.38, "HSE06-D3(BJ)": -0.26, "rev-vdW-DF2": -0.3, "RPBE": 0.09, "ωB97M-V": -0.32}, {"member": "Me", "note": "Its own record lists a doubt.", "r²SCAN+rVV10": -0.38, "HSE06-D3(BJ)": -0.27, "rev-vdW-DF2": -0.3, "RPBE": 0.08, "ωB97M-V": -0.33}], "agreement": {"margin": 0.03, "all methods but RPBE": {"on_each_member's_sign": {"agree": 2, "disagree": 0}, "on_each_pair's_order": {"agree": 0, "disagree": 0, "too_close_to_tell": 1}}, "all methods": {"on_each_member's_sign": {"agree": 0, "disagree": 2}, "on_each_pair's_order": {"agree": 0, "disagree": 0, "too_close_to_tell": 1}}, "HSE06-D3(BJ) against r²SCAN+rVV10": {"on_each_member's_sign": {"agree": 2, "disagree": 0}, "on_each_pair's_order": {"agree": 0, "disagree": 0, "too_close_to_tell": 1}, "mean_difference": 0.115, "mean_absolute_difference_as_percent_of_the_mean_size": 30.3, "mean_absolute_difference_in_changes_between_members_as_percent_of_their_mean_size": null}, "rev-vdW-DF2 against r²SCAN+rVV10": {"on_each_member's_sign": {"agree": 2, "disagree": 0}, "on_each_pair's_order": {"agree": 0, "disagree": 0, "too_close_to_tell": 1}, "mean_difference": 0.08, "mean_absolute_difference_as_percent_of_the_mean_size": 21.1, "mean_absolute_difference_in_changes_between_members_as_percent_of_their_mean_size": null}, "ωB97M-V against r²SCAN+rVV10": {"on_each_member's_sign": {"agree": 2, "disagree": 0}, "on_each_pair's_order": {"agree": 0, "disagree": 0, "too_close_to_tell": 1}, "mean_difference": 0.055, "mean_absolute_difference_as_percent_of_the_mean_size": 14.5, "mean_absolute_difference_in_changes_between_members_as_percent_of_their_mean_size": null}, "RPBE against r²SCAN+rVV10": {"on_each_member's_sign": {"agree": 0, "disagree": 2}, "on_each_pair's_order": {"agree": 0, "disagree": 0, "too_close_to_tell": 1}, "mean_difference": 0.465, "mean_absolute_difference_as_percent_of_the_mean_size": 122.4, "mean_absolute_difference_in_changes_between_members_as_percent_of_their_mean_size": null}}}, {"quantity": "the reaction energy, in eV", "methods_and_checks": ["Plane-wave PAW DFT on slabs in the DFT code, with no zero-point terms. A learned potential proposed the structures, r²SCAN+rVV10 converged them, and any other method is a single point on those. This sort of step hasn't been checked against measurements. Where 17 of our saddles' energies from the gas were set against experiments, mostly for small molecules on silicon and metals, r²SCAN+rVV10 was off by 0.38 eV on average (70% of their mean size), and too low in 16. On the same structures the error was 0.30 eV (55%) in rev-vdW-DF2, 0.28 eV (51%) in RPBE. RPBE has no dispersion term, so can put a state that dispersion binds, as it does a large adsorbed molecule, far too high. The methods' agreement is therefore also counted without it. A value “on a cluster” is a hybrid's on the slab, corrected to the named method on a cluster that is cut from it, and so isn't independent of that hybrid's."], "members": [{"member": "H", "note": "Its own record lists a doubt.", "r²SCAN+rVV10": -4.09, "HSE06-D3(BJ)": -4.05, "rev-vdW-DF2": -3.69, "RPBE": -3.07, "ωB97M-V": -4.32}, {"member": "Me", "note": "Its own record lists a doubt.", "r²SCAN+rVV10": -3.2, "HSE06-D3(BJ)": -3.11, "rev-vdW-DF2": -2.89, "RPBE": -2.15, "ωB97M-V": -3.39}], "agreement": {"margin": 0.03, "all methods but RPBE": {"on_each_member's_sign": {"agree": 2, "disagree": 0}, "on_each_pair's_order": {"agree": 1, "disagree": 0}}, "all methods": {"on_each_member's_sign": {"agree": 2, "disagree": 0}, "on_each_pair's_order": {"agree": 1, "disagree": 0}}, "HSE06-D3(BJ) against r²SCAN+rVV10": {"on_each_member's_sign": {"agree": 2, "disagree": 0}, "on_each_pair's_order": {"agree": 1, "disagree": 0}, "mean_difference": 0.065, "mean_absolute_difference_as_percent_of_the_mean_size": 1.8, "mean_absolute_difference_in_changes_between_members_as_percent_of_their_mean_size": 5.6}, "rev-vdW-DF2 against r²SCAN+rVV10": {"on_each_member's_sign": {"agree": 2, "disagree": 0}, "on_each_pair's_order": {"agree": 1, "disagree": 0}, "mean_difference": 0.355, "mean_absolute_difference_as_percent_of_the_mean_size": 9.7, "mean_absolute_difference_in_changes_between_members_as_percent_of_their_mean_size": 10.1}, "ωB97M-V against r²SCAN+rVV10": {"on_each_member's_sign": {"agree": 2, "disagree": 0}, "on_each_pair's_order": {"agree": 1, "disagree": 0}, "mean_difference": -0.21, "mean_absolute_difference_as_percent_of_the_mean_size": 5.8, "mean_absolute_difference_in_changes_between_members_as_percent_of_their_mean_size": 4.5}, "RPBE against r²SCAN+rVV10": {"on_each_member's_sign": {"agree": 2, "disagree": 0}, "on_each_pair's_order": {"agree": 1, "disagree": 0}, "mean_difference": 1.04, "mean_absolute_difference_as_percent_of_the_mean_size": 28.4, "mean_absolute_difference_in_changes_between_members_as_percent_of_their_mean_size": 3.4}}}]}